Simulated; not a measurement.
{"formula": "AgAu7Sn2Sb2", "space_group": "I4/mmm", "property": "relaxed structure and formation energy", "method": {"name": "r²SCAN", "program": "dft", "known_error": "On alloys and other crystals with few anions or none in our tests, it missed measured formation enthalpies by 0.05 eV per atom and volumes by 1.5% on average. Its competing phases and elements may have used any of our builds. Put on one zero, their energies agreed within 0.13 meV per atom in nine of ten, but about one magnetic run in fifty ended in another state."}, "notes": ["A learned potential took the relaxation's first steps, and DFT finished it. No distortion of lower symmetry was looked for, except any that an order of spins or orbitals brings, so the crystal may be unstable against one.", "The values with spin–orbit coupling rest on a further run, with no atom moved. All the others leave it out.", "The hull is built from a list of measured and predicted phases of these elements, in the same method. Most of those were relaxed by a learned potential and then loosely by DFT, which in a few left the potential's cell as it was.", "In our tests the cohesive energies of 22 transition metals missed by 0.4 eV per atom on average, and a compound carries its elements' errors in proportion.", "The states at the Fermi level are averaged over about 0.1 eV.", "A label such as Au1 counts that element's sites, in the structure's order.", "Our list of phases has no other structure of this formula, so none was compared.", "r²SCAN puts grey tin, the reference for Sn, about 0.1 eV per atom too far below white tin, the metal (against the real difference in Mehl et al., arXiv:2010.07168). So a metal's formation energy can be about 0.1 eV too high for each Sn atom, as our fit to measured intermetallics also finds, with a wide scatter. That changes its energy above the hull only where elemental Sn is a competing phase."], "structure": {"cell": {"a": 4.09, "c": 32.571}, "sites": [["Ag", "2a", 0, 0, 0], ["Au", "2b", 0, 0, 0.5], ["Au", "4e", 0, 0, 0.2965], ["Au", "8g", 0, 0.5, 0.0651], ["Sn", "4e", 0, 0, 0.3786], ["Sb", "4e", 0, 0, 0.2133]], "relaxed_in": "r²SCAN", "before_relaxation": {"source": "a calculated one from the Alexandria database", "space_group": "I4/mmm", "cell": {"a": 4.108, "c": 33.216}, "sites": [["Ag", "2a", 0, 0, 0], ["Au", "2b", 0, 0, 0.5], ["Au", "4e", 0, 0, 0.2966], ["Au", "8g", 0, 0.5, 0.0652], ["Sn", "4e", 0, 0, 0.3781], ["Sb", "4e", 0, 0, 0.2141]]}}, "values": {"formation_energy_eV_per_atom": -0.02, "energy_above_hull_meV_per_atom": 58, "cohesive_energy_eV_per_atom": 3.22, "band_gap_eV": 0.0, "states_at_fermi_level_per_eV_per_atom": 0.34, "unenhanced_sommerfeld_coefficient_mJ_per_K2_per_mol_of_atoms": 0.8, "density_g_per_cm3": 11.99, "volume_Å3_per_atom": 22.71, "magnetic_order": "none", "formation_energy_with_spin_orbit_eV_per_atom": -0.026, "band_gap_with_spin_orbit_eV": 0.0, "states_at_fermi_level_with_spin_orbit_per_eV_per_atom": 0.37, "dimensions_of_bonding": 3, "is_polar": false, "nearest_neighbours_Å": {"Au–Sn": 2.67, "Au–Sb": 2.71, "Ag–Au": 2.89}, "neighbours": {"Ag": "12 Au (4 at 2.89 and 8 at 2.95 Å) [cuboctahedron]", "Au1": "4 Ag at 2.89 Å and 8 Au at 2.95 Å [cuboctahedron]", "Au2": "1 Sn at 2.67 Å and 5 Sb (1 at 2.71 and 4 at 2.91 Å)", "Au3": "2 Sn at 2.75 Å, 6 Au (4 at 2.89 and 2 at 2.95 Å) and 2 Ag at 2.95 Å", "Sn": "5 Au (1 at 2.67 and 4 at 2.75 Å)", "Sb": "5 Au (1 at 2.71 and 4 at 2.91 Å) [square pyramid]"}, "shortest_distances_of_other_pairs_Å": {"Sb–Sb": 3.75}, "lowest_mixture_of_other_formulas": [{"formula": "AuSn", "space_group": "P6_3/mmc", "share_of_atoms": 0.333, "formation_energy_eV_per_atom": -0.13, "structure_is_from": "the Materials Project"}, {"formula": "AgAu3", "space_group": "Pm-3m", "share_of_atoms": 0.267, "formation_energy_eV_per_atom": -0.06, "structure_is_from": "the Materials Project"}, {"formula": "AuSb2", "space_group": "Pa-3", "share_of_atoms": 0.25, "formation_energy_eV_per_atom": -0.059, "structure_is_from": "the Materials Project"}, {"formula": "AgAu8", "space_group": "I4/mmm", "share_of_atoms": 0.15, "formation_energy_eV_per_atom": -0.028, "structure_is_from": "Alexandria"}], "energy_above_that_mixture_meV_per_atom": 58}, "notes_on_the_results": {"notes": ["The formation energy is relative to fcc Ag, fcc Au, grey Sn and rhombohedral Sb.", "No lower state came from starting with parallel or opposed spins."]}, "run_times": {"relaxation_and_ground_state": ["The learned potential PET-MAD, first guess at the structure, which DFT may not use (12 atoms): 14 s on 4 vCPUs (AMD EPYC).", "r²SCAN single point, 8 runs (12 atoms): from 6 s (144 k-points, light settings) to 21 s (49 k-points, spin-polarised) on 4 vCPUs, summing to 89 s.", "r²SCAN single point, 3 runs (24 atoms, spin-polarised, light settings): from 18 s (100 k-points) to 38 s (72 k-points) on 16 vCPUs, summing to 82 s.", "r²SCAN relaxation, 2 runs (12 atoms, 5 steps): 10 s (324 k-points) and 17 s (243 k-points) on 16 vCPUs.", "r²SCAN single point with band energies (12 atoms, 200 k-points, bands at 103 k-points): 11 s on 16 vCPUs (AMD EPYC).", "r²SCAN single point with density of states (12 atoms, 81 k-points, 648-point k-mesh for the density of states): 8 s on 16 vCPUs (AMD EPYC).", "r²SCAN+SOC single point with density of states (12 atoms, 81 k-points, 648-point k-mesh for the density of states): 23 s on 16 vCPUs (AMD EPYC).", "Together these used 47 vCPU-minutes."]}}